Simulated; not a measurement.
{"formula": "CaCu(SeO3)2", "space_group": "C2/c", "property": "lattice thermal conductivity", "of": {"temperature_K": 600}, "method": {"name": "the phonons' Boltzmann equation with three-phonon, four-phonon and isotope scattering but none by spins, and wave-like tunnelling between branches, on forces from r²SCAN", "program": "The DFT code, phono3py 4.13 and FourPhonon 1.3, with our own scripts for the force constants", "known_error": "In our test of r²SCAN near 300 K on 7 crystals with such strongly damped phonons, it was typically a factor of 1.4 from the measured value, and mostly too low. None of those was a metal or a magnet, or held hydrogen."}, "notes": ["The crystal is taken as perfectly ordered, and any mixing of its elements on one kind of site, as in a solid solution, would usually lower the conductivity, and greatly if their masses differ widely.", "The conductivity is a mean over directions, for the perfect lattice as it is at 0 K, whether or not that survives to this temperature.", "The force constants were fitted to the forces in 36 randomly displaced supercells, with Born charges found by perturbation theory with PBEsol+U, on the crystal as relaxed in that, with a U of 7 eV on Cu.", "The strongest bonds set the cubic forces' share, which says little of a loosely held atom.", "The carriers' medians are weighted by the heat that each mode carries, and that of the free path needn't be the product of the other two. These medians follow whichever modes still carry the heat, so more scattering can raise them.", "The carriers' speed along a direction is only its part that way, and the figures that name no direction are of the mean.", "Branches are counted from the lowest at each wavevector.", "The phonons' mesh has 378 wavevectors, and a listed mode's share of the heat is that of all its equivalent wavevectors together. The modes nearest Γ also stand for the longer waves that the mesh misses, so their shares, and those of the lowest frequencies, depend on the mesh. The four-phonon rates are sampled at random, so the lifetime and share of a mode that is scattered mostly that way can be far off.", "Tunnelling between branches is in the conductivity, and is left out of the shares of the heat and of the medians.", "An element's sites are numbered in the order in which the structure lists them.", "The heat capacity and the diffusivity too are the vibrations' alone.", "Wavevectors q are in the reciprocal axes of the conventional cell.", "The remaining notes are on the crystal's structure and ground state.", "r²SCAN binds monovalent Cu in oxides too weakly against divalent Cu and the metal, by about 0.1 eV for each Cu atom in our test against measurement. So it makes Cu₂O unstable against CuO and Cu, though the real one is stable.", "r²SCAN can choose the wrong magnetic order, or give one to a crystal that really has none."], "caution": "Some of these results are doubtful; see the notes after them.", "structure": {"cell": {"a": 7.808, "b": 5.124, "c": 14.175, "beta": 89.73}, "sites": [["Ca", "4e", 0, 0.0669, 0.25], ["Cu", "4a", 0, 0, 0], ["Se", "8f", 0.148, 0.4989, 0.0974], ["O", "8f", 0.0483, 0.2039, 0.6114], ["O", "8f", 0.0272, 0.2926, 0.4135], ["O", "8f", 0.2041, 0.428, 0.2076]], "relaxed_in": "r²SCAN", "starting_structure": "a calculated one from the Open Quantum Materials Database"}, "values": {"conductivity_W_per_m_K": 1.9, "conductivity_by_axis_W_per_m_K": {"a": 1.3, "b": 2.5, "c": 1.8}, "principal_conductivities_W_per_m_K": [1.1, 2.0, 2.5], "isotopically_pure_conductivity_W_per_m_K": 1.9, "conductivity_in_100_nm_grains_W_per_m_K": 1.7, "conductivity_by_axis_within_one_100_nm_grain_W_per_m_K": {"a": 1.1, "b": 2.3, "c": 1.6}, "frequency_below_which_heat_is_carried_in_100_nm_grains_cm-1": {"50%": 67, "90%": 240}, "percent_of_heat_by_the_lowest_three_branches_in_100_nm_grains": 45, "lattice_thermal_diffusivity_mm2_per_s": 0.69, "isochoric_heat_capacity_MJ_per_m3_K": 2.7, "heat_carriers": {"median_free_path_nm": 5.6, "median_speed_km_per_s": 2.3, "median_lifetime_ps": 2.5, "percent_of_heat_capacity_that_carries_half_the_heat": 1.4}, "heat_carriers_along_the_best_direction": {"median_speed_km_per_s": 1.9, "median_lifetime_ps": 1.9, "percent_of_heat_capacity_that_carries_half_the_heat": 1.5}, "heat_carriers_along_the_worst_direction": {"median_speed_km_per_s": 1.5, "median_lifetime_ps": 3.1, "percent_of_heat_capacity_that_carries_half_the_heat": 0.65}, "frequency_below_which_heat_is_carried_cm-1": {"50%": 59, "90%": 210}, "percent_of_heat_by_frequency_cm-1": {"0 to 50": 41, "50 to 100": 35, "100 to 150": 9, "150 to 200": 4, "200 to 250": 2, "250 to 300": 2, "300 to 350": 0, "350 to 400": 0, "400 to 450": 0, "450 to 500": 1, "over 500": 5}, "percent_of_heat_by_branch": {"1": 18, "2": 20, "3": 12, "4": 10, "5": 10, "6": 5, "7 to 60": 26}, "modes_that_carry_the_most_heat": [{"branch": 2, "at": "q = (1/7, 0, 0)", "equivalent_wavevectors": 2, "frequency_cm-1": 15, "speed_km_per_s": 2.6, "lifetime_ps": 39, "percent_of_heat": 2.1}, {"branch": 3, "at": "q = (1/7, 1/9, 0)", "equivalent_wavevectors": 4, "frequency_cm-1": 45, "speed_km_per_s": 5.1, "lifetime_ps": 4.7, "percent_of_heat": 2.1}, {"branch": 3, "at": "q = (0, 1/9, 0)", "equivalent_wavevectors": 2, "frequency_cm-1": 39, "speed_km_per_s": 5.1, "lifetime_ps": 7.1, "percent_of_heat": 2.0}, {"branch": 4, "at": "q = (0, 0, 1/3)", "equivalent_wavevectors": 2, "frequency_cm-1": 40, "speed_km_per_s": 5.0, "lifetime_ps": 6.2, "percent_of_heat": 1.9}, {"branch": 2, "at": "q = (0, 1/9, 0)", "equivalent_wavevectors": 2, "frequency_cm-1": 26, "speed_km_per_s": 3.5, "lifetime_ps": 14, "percent_of_heat": 1.9}, {"branch": 5, "at": "q = (0, 1/9, 1/3)", "equivalent_wavevectors": 4, "frequency_cm-1": 59, "speed_km_per_s": 5.2, "lifetime_ps": 3.4, "percent_of_heat": 1.7}, {"branch": 1, "at": "q = (1/7, 0, 0)", "equivalent_wavevectors": 2, "frequency_cm-1": 13, "speed_km_per_s": 2.6, "lifetime_ps": 32, "percent_of_heat": 1.7}, {"branch": 2, "at": "q = (1/7, 1/9, 0)", "equivalent_wavevectors": 4, "frequency_cm-1": 28, "speed_km_per_s": 3.4, "lifetime_ps": 8.6, "percent_of_heat": 1.7}], "heat_capacity_weighted_anharmonic_linewidth_percent_of_frequency": 5.5, "cubic_forces_at_classical_thermal_displacements_percent_of_harmonic": 23, "four_phonon_percent_of_heat_carrying_phonons_scattering": 16, "tunnelling_percent_of_conductivity": 26}, "ground_state": {"method": "r²SCAN", "program": "dft", "energy_above_hull_meV_per_atom": 4, "magnetic_order": "antiferromagnetic"}, "notes_on_the_results": {"notes": ["The direction of the lowest principal value lies 27° from the normal to b and c.", "The forces are those of the antiferromagnetic state that was calculated, at 0 K. Its spins then have less symmetry than the crystal, so the fit averages the force constants over their domains, and misses the harmonic forces by 0.5%. Heat that the spins carry is left out, and so is their scattering of phonons. That scattering would lower the lattice's part, above all where the spins are disordered. In our test at 300 K, MnF₂, MnO and MnTe, and NiO and Fe₂O₃ with a U, came out at 0.7 to 1.4 times their measured conductivities, but Cr₂O₃ at 3.4 times.", "The conductivity would be 16% higher without four-phonon scattering, and unchanged in the relaxation-time approximation.", "Our own correction for the longest sound waves, which phono3py's mesh samples poorly, gives 9% of the conductivity.", "The grains' walls are taken to scatter every phonon. The conductivity in grains includes 0.48 W/(m K) of tunnelling, which was calculated again with the walls' scattering added to the modes' widths. The values by axis within one grain include tunnelling.", "Tunnelling isn't calculated again for the mean values without four-phonon scattering and with one isotope of each element, but is held at 0.48 W/(m K).", "By the fitted force constants, the lowest optical mode at Γ is 51 cm⁻¹, moving the atoms mostly along a, with 45% of its kinetic energy on Se, 36% on O (17% on O3 and 13% on O1) and 19% on Ca; and the lowest mode of the waves that double the cell, at q = (0, 0, 1/2), is 28 cm⁻¹, moving the atoms mostly along a, with 44% of its kinetic energy on Se, 28% on O, 16% on Cu and 12% on Ca. Under 40 cm⁻¹ the fit can be off by tens of cm⁻¹, and can hide a weak instability. A mode can be low because its atoms are heavy, so these shares needn't show which atom is held most loosely.", "At 600 K its phonons are strongly damped. Heat then also shifts their frequencies, which is left out, and can change the value by a third or more.", "A separate calculation of its harmonic spectrum, by frozen waves, found no imaginary mode at its own wavevectors.", "The remaining notes are on the crystal's structure and ground state.", "Without a U, the gap in r²SCAN of a compound with moments on an open d shell can be several times too narrow."]}, "run_times": {"this_property": ["Drawing of randomly displaced supercells: 4 s on 4 vCPUs (AMD EPYC).", "r²SCAN single point, 40 runs (spin-polarised): from 35 s (160 atoms, 2 k-points) to 3.8 min (200 atoms, 2×2×2 k-mesh) on 16 vCPUs (AMD EPYC), summing to 52 min.", "PBEsol+U single point, 3 runs (40 atoms, spin-polarised): from 12 s (16 k-points) to 32 s (80 k-points) on 16 vCPUs (AMD EPYC), summing to 61 s.", "PBEsol+U search for the lowest filling of the orbitals (40 atoms, 6 k-points, spin-polarised, light settings): 28 s on 4 vCPUs (AMD EPYC).", "PBEsol+U relaxation (40 atoms, 16 k-points, spin-polarised, 6 steps): 18 s on 16 vCPUs (AMD EPYC).", "PBEsol+U single point with band energies, 3 runs (40 atoms, 80 k-points, spin-polarised): from 62 s (bands at 23 k-points) to 1.8 min (bands at 78 k-points) on 16 vCPUs (AMD EPYC), summing to 3.9 min.", "PBEsol+U DFPT permittivity and Born charges with their ground state (40 atoms, 30 k-points, further k-points of its own for the field's response, spin-polarised): 3.9 min on 16 vCPUs (AMD EPYC).", "phono3py and FourPhonon, phonon Boltzmann transport with three-phonon scattering and randomly sampled four-phonon processes, after a fit of force constants to given forces (20 atoms, 378 three-phonon q-points): 8.1 min on 16 vCPUs (Intel Xeon).", "Together these used 18 vCPU-hours."]}}